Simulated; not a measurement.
{"material": "Hf0.25Zr0.75O2 with Sc on 6.25% of the cation sites and compensating vacancies on 1.56% of the O sites, stress-free", "series": ["Fluorite oxides with 2 Sc on cation sites and 1 anion vacancy, in a cell of 32 formula units, stress-free: the host changes", "Hf0.25Zr0.75O2 with 2 X on cation sites and 1 anion vacancy, in a cell of 32 formula units, stress-free: the element X changes", "Hf0.25Zr0.75O2 with 2n Sc on cation sites and n anion vacancies, in a cell of 32 formula units, stress-free: the number n changes"], "method": "Plane-wave PAW DFT in our DFT code, with static nuclei, in a neutral periodic cell of 32 formula units, Zr23Hf7Sc2O63. Structures were searched with the learned potential PET-MAD, which also proposed the steps, and relaxed on r²SCAN+rVV10's forces at the k-point (¼, ¼, ¼). Values in r²SCAN, PBEsol and LDA are each relaxed again in that functional, on its own lattice, and HSE06's are single points on the r²SCAN+rVV10 structures. Energies, gaps and charges are taken on four k-points that include Γ, after a search for lower electronic states, which also tries spin in the main method, and in the others if the gap is narrow. A gap is between the last filled and the first empty level there, a defect's included. The smooth cutoff is centred at 570 eV, or 510 eV in HSE06. The cell's edges are free and its angles held. The polar phase's long axis is a, its polar and spacer layers alternate along b, and its polar axis is c. Space groups are those of the pure oxides. The starting state was tested for a plateau by relaxing its atoms further, towards 0.001 eV/Å, and then its cell if they moved, and any fall of over 0.5 meV per formula unit was kept. The reversed states and any minimum on a route weren't tested so. The cations are in one fixed quasi-random arrangement. Coordinations are Hoppe's effective ones, with their weighted bond lengths. The dopants' and vacancies' sites aren't searched again in the reversed state, so it can differ in energy. Uniform reversal is a climbing elastic band on which the rows of anions along c are held in step, as is the ions' net shift along a and b. The atoms are otherwise free. A barrier is its top over the starting state. That top wasn't tested for a second unstable direction, so a lower way may lie beside it. The polarisation is half the charge that a reversal moves along c, by Berry phases. Those phases, and the images' and the reversed state's energies, are at (¼, ¼, ¼). The steepest slope is the field along c at which the band's own path would run downhill throughout. Nothing is relaxed in a field, so it only estimates the intrinsic coercive field. Real films switch by nuclei and moving walls, at lower fields. The free path holds no atoms, and its barrier depends on the cell's size. It was searched with PET-MAD, on which its way between the saddles rests. The other methods have only the saddle that is highest in the main one.", "known_errors": ["The checks against measurements give mean differences, for r²SCAN+rVV10 unless another method is named. Our marks were set beforehand. A value's is in brackets, and changes between compositions or stresses have to be within 50% of their size, with 80% going the right way.", "The polarisation by the tetragonal route, against spontaneous ones inferred from Y-doped HfO2 films: 12% off on 3 values (mark 20%). This met our marks.", "That polarisation, against √3 times the remanent one of (111) HfO2 films with Ce, Y or Zr: 2.1 times as large on 5 values (mark 20%); the changes are 46% off; 2 of 2 go the right way. This missed our marks. A remanent value counts only the part of a film that is polar and switches.", "The steepest slope of a uniform reversal's energy against its polarisation, on the route where it's least, against the coercive fields along c of (111) HfO2 films with Ce, Y or Zr: 7.7 times as large on 5 values (mark 50%). This missed our marks. Films switch by nuclei and moving walls.", "Barriers have no measured values. Other dopants weren't checked, nor the effects of vacancies or strain.", "VASP's r²SCAN+rVV10 differs by 4% on 22 barriers (of 74 meV per formula unit on average).", "In undoped crystals, on 24 barriers (of 106 meV per formula unit on average), the differences from the RPA are 5% for r²SCAN+rVV10, 7% for r²SCAN, 5% for PBEsol, 9% for LDA and 12% for HSE06.", "The free path is searched twice, the second time harder, and the lower sound one is kept. ", "Our DFT code warns that the Berry phases' mesh is coarse, but 2×2×4 k-points changed 15 polarisations by 0.3% at most.", "Another quasi-random arrangement of the dopants changed 48 uniform barriers by 11% on average, and 37 meV per formula unit at most."], "starting_state": {"r²SCAN+rVV10": {"a_b_c_A": [5.252, 5.051, 5.084], "volume_per_cation_site_A3": 33.71, "by_element": {"Sc": {"coordination": 6.2, "bond_A": 2.137, "bader_charge_e": 2.12}, "Zr": {"coordination": 6.7, "bond_A": 2.144, "bader_charge_e": 2.69}, "Hf": {"coordination": 6.6, "bond_A": 2.124, "bader_charge_e": 2.72}, "O": {"coordination": 3.4, "bond_A": 2.138, "bader_charge_e": -1.35}}, "mean_anion_shifts_from_fluorite_A": {"tetragonal_along_a": 0.343, "polar_along_c": 0.272, "antipolar_along_c": 0.268}}, "gap_eV": {"r²SCAN+rVV10": 3.87, "HSE06": 5.01}}, "uniform_reversal": {"by the tetragonal structure": {"motion": "The threefold oxygens go back through their fluorite sites, and the same layers end polar.", "barrier_meV_per_formula_unit": {"r²SCAN+rVV10": 35.2, "r²SCAN": 35.5, "PBEsol": 34.3, "LDA": 30.1, "HSE06": 34.9}, "polarisation_uC_per_cm2": {"r²SCAN+rVV10": 49.7, "r²SCAN": 48.0, "PBEsol": 50.4, "LDA": 52.2}, "steepest_slope_as_a_field_there_and_back_MV_per_cm": {"r²SCAN+rVV10": [9.9, 9.1], "r²SCAN": [9.8, 9.0], "PBEsol": [9.7, 8.9], "LDA": [9.2, 8.7]}, "reversed_state's_energy_meV_per_formula_unit": {"r²SCAN+rVV10": 4.2, "r²SCAN": 4.4, "PBEsol": 3.9, "LDA": 3.7}, "r²SCAN+rVV10": {"tetragonal_minimum": "yes", "anions'_mean_travel_against_the_cations_A": 0.54, "effective_charge_of_an_anion_over_that_travel_e": -1.97, "images": {"charge_switched_uC_per_cm2": [0.0, 6.5, 13.0, 19.6, 26.1, 36.8, 48.7, 61.3, 73.6, 79.3, 86.1, 92.7, 99.4], "energy_meV_per_formula_unit": [0.0, 6.0, 18.9, 30.4, 34.2, 26.8, 19.4, 26.8, 35.1, 32.5, 22.4, 10.1, 4.2], "largest_force_left_eV_per_A": 0.03}}, "top": {"r²SCAN+rVV10": {"a_b_c_A": [5.214, 5.077, 5.086], "volume_per_cation_site_A3": 33.66, "by_element": {"Sc": {"coordination": 6.1, "bond_A": 2.129, "bader_charge_e": 2.12}, "Zr": {"coordination": 6.4, "bond_A": 2.139, "bader_charge_e": 2.69}, "Hf": {"coordination": 6.4, "bond_A": 2.122, "bader_charge_e": 2.73}, "O": {"coordination": 3.3, "bond_A": 2.135, "bader_charge_e": -1.35}}, "mean_anion_shifts_from_fluorite_A": {"tetragonal_along_a": 0.286, "polar_along_c": -0.121, "antipolar_along_c": -0.096}}, "gap_eV": {"r²SCAN+rVV10": 4.33, "HSE06": 5.47}}}, "with the layers changing roles": {"motion": "The spacer layers turn polar as the polar ones turn into spacers. Halfway is the Pbcn structure, or the tetragonal one where the antipolar shift vanishes.", "barrier_meV_per_formula_unit": {"r²SCAN+rVV10": 41.4, "r²SCAN": 41.1, "PBEsol": 40.4, "LDA": 37.5, "HSE06": 40.7}, "polarisation_uC_per_cm2": {"r²SCAN+rVV10": 49.5, "r²SCAN": 47.7, "PBEsol": 50.2, "LDA": 52.1}, "steepest_slope_as_a_field_there_and_back_MV_per_cm": {"r²SCAN+rVV10": [9.9, 9.0], "r²SCAN": [9.7, 8.7], "PBEsol": [9.7, 8.6], "LDA": [9.4, 8.1]}, "reversed_state's_energy_meV_per_formula_unit": {"r²SCAN+rVV10": 12.7, "r²SCAN": 12.2, "PBEsol": 13.4, "LDA": 14.6}, "antipolar_shift_near_halfway_A": {"r²SCAN+rVV10": 0.01, "r²SCAN": 0.0, "PBEsol": 0.0, "LDA": 0.0}, "r²SCAN+rVV10": {"anions'_mean_travel_against_the_cations_A": 0.539, "effective_charge_of_an_anion_over_that_travel_e": -1.96, "images": {"charge_switched_uC_per_cm2": [0.0, 5.6, 11.2, 17.0, 26.5, 30.9, 39.5, 52.8, 61.3, 67.9, 75.0, 81.9, 88.5, 93.7, 99.0], "energy_meV_per_formula_unit": [0.0, 4.6, 15.1, 26.5, 34.7, 33.7, 26.9, 21.8, 30.2, 37.4, 41.4, 36.9, 26.1, 16.8, 12.7], "largest_force_left_eV_per_A": 0.06}}, "top": {"r²SCAN+rVV10": {"a_b_c_A": [5.221, 5.081, 5.084], "volume_per_cation_site_A3": 33.71, "by_element": {"Sc": {"coordination": 6.0, "bond_A": 2.13, "bader_charge_e": 2.12}, "Zr": {"coordination": 6.4, "bond_A": 2.14, "bader_charge_e": 2.69}, "Hf": {"coordination": 6.2, "bond_A": 2.113, "bader_charge_e": 2.72}, "O": {"coordination": 3.3, "bond_A": 2.134, "bader_charge_e": -1.35}}, "mean_anion_shifts_from_fluorite_A": {"tetragonal_along_a": 0.291, "polar_along_c": -0.129, "antipolar_along_c": 0.108}}, "gap_eV": {"r²SCAN+rVV10": 4.33, "HSE06": 5.46}}}, "across the cation planes": {"motion": "The threefold oxygens go on through a plane of cations, by the Pbcm structure. That moves charge the opposite way to the other two routes.", "barrier_meV_per_formula_unit": {"r²SCAN+rVV10": 139.8, "r²SCAN": 150.2, "PBEsol": 141.5, "LDA": 139.9, "HSE06": 168.8}, "polarisation_uC_per_cm2": {"r²SCAN+rVV10": 66.5, "r²SCAN": 67.6, "PBEsol": 66.3, "LDA": 66.3}, "steepest_slope_as_a_field_there_and_back_MV_per_cm": {"r²SCAN+rVV10": [15.9, 15.5], "r²SCAN": [16.5, 16.4], "PBEsol": [16.1, 15.9], "LDA": [16.6, 16.2]}, "reversed_state's_energy_meV_per_formula_unit": {"r²SCAN+rVV10": 1.6, "r²SCAN": 1.7, "PBEsol": 1.5, "LDA": 1.5}, "r²SCAN+rVV10": {"anions'_mean_travel_against_the_cations_A": 0.706, "effective_charge_of_an_anion_over_that_travel_e": -2.01, "images": {"charge_switched_uC_per_cm2": [0.0, 8.0, 18.8, 32.4, 48.9, 67.4, 84.6, 100.4, 114.2, 125.0, 133.0], "energy_meV_per_formula_unit": [0.0, 7.9, 36.6, 81.1, 121.8, 139.9, 123.2, 82.1, 37.6, 9.7, 1.6], "largest_force_left_eV_per_A": 0.05}}, "top": {"r²SCAN+rVV10": {"a_b_c_A": [5.279, 5.006, 4.998], "volume_per_cation_site_A3": 33.02, "by_element": {"Sc": {"coordination": 5.4, "bond_A": 2.086, "bader_charge_e": 2.1}, "Zr": {"coordination": 6.1, "bond_A": 2.128, "bader_charge_e": 2.67}, "Hf": {"coordination": 6.0, "bond_A": 2.104, "bader_charge_e": 2.71}, "O": {"coordination": 3.1, "bond_A": 2.108, "bader_charge_e": -1.34}}, "mean_anion_shifts_from_fluorite_A": {"tetragonal_along_a": 0.351, "polar_along_c": 0.619, "antipolar_along_c": 0.619}}, "gap_eV": {"r²SCAN+rVV10": 3.82, "HSE06": 4.89}}}}, "easiest_uniform_route": {"r²SCAN+rVV10": "by the tetragonal structure", "r²SCAN": "by the tetragonal structure", "PBEsol": "by the tetragonal structure", "LDA": "by the tetragonal structure", "HSE06": "by the tetragonal structure"}, "lowest_free_path_found": {"search": "PET-MAD relaxed 14 paths, towards 3 reversed states. The one that was kept, by its r²SCAN+rVV10 top, began as the route by the tetragonal structure, taken as a moving front. It has 2 high summits in PET-MAD, of which r²SCAN+rVV10 refined 1.", "barrier_meV_per_formula_unit": {"r²SCAN+rVV10": 32.6, "r²SCAN": 33.4, "PBEsol": 31.8, "LDA": 27.1, "HSE06": 32.6}, "note": "Its rows of oxygen are in step at its top, as at a saddle of uniform reversal, though a single atom can lead the motion there. That top is lower than the bands above found.", "r²SCAN+rVV10": {"barrier_eV_per_cell": 1.04, "rows_of_oxygen_at_the_top": {"under a fifth of the way": 0, "on their way": 8, "over four fifths of the way": 0}}, "top": {"r²SCAN+rVV10": {"a_b_c_A": [5.211, 5.076, 5.088], "volume_per_cation_site_A3": 33.65, "by_element": {"Sc": {"coordination": 6.1, "bond_A": 2.136, "bader_charge_e": 2.12}, "Zr": {"coordination": 6.5, "bond_A": 2.141, "bader_charge_e": 2.69}, "Hf": {"coordination": 6.4, "bond_A": 2.12, "bader_charge_e": 2.73}, "O": {"coordination": 3.3, "bond_A": 2.136, "bader_charge_e": -1.35}}, "mean_anion_shifts_from_fluorite_A": {"tetragonal_along_a": 0.287, "polar_along_c": 0.127, "antipolar_along_c": 0.098}}, "gap_eV": {"r²SCAN+rVV10": 4.28, "HSE06": 5.43}}}, "changes": {"from": "Hf0.25Zr0.75O2, stress-free", "the barrier to uniform reversal by the tetragonal structure, in meV per formula unit": {"r²SCAN+rVV10": -16.4, "r²SCAN": -15.0, "PBEsol": -15.6, "LDA": -17.2, "HSE06": -14.9, "methods_agree_on_the_sign": "yes"}, "the barrier to uniform reversal with the layers changing roles, in meV per formula unit": "Not compared, as the two cases' bands pass by different structures halfway.", "the barrier to uniform reversal across the cation planes, in meV per formula unit": {"r²SCAN+rVV10": 1.2, "r²SCAN": -1.8, "PBEsol": -2.1, "LDA": 0.4, "HSE06": -3.8, "methods_agree_on_the_sign": "too close to tell"}, "the barrier on the lowest free path found, in meV per formula unit": {"r²SCAN+rVV10": -18.5, "r²SCAN": -16.7, "PBEsol": -17.5, "LDA": -18.6, "HSE06": -16.8, "methods_agree_on_the_sign": "yes"}, "the polarisation that reverses by the tetragonal structure, in μC/cm²": {"r²SCAN+rVV10": -4.0, "r²SCAN": -3.8, "PBEsol": -4.0, "LDA": -4.3, "methods_agree_on_the_sign": "yes"}, "the polarisation that reverses across the cation planes, in μC/cm²": {"r²SCAN+rVV10": -0.4, "r²SCAN": -0.6, "PBEsol": -0.3, "LDA": -0.1, "methods_agree_on_the_sign": "too close to tell"}}, "r²SCAN+rVV10_structure_at_the_top_by_the_tetragonal_structure": {"cell_A": [[10.429, 0.0, 0.0], [0.0, 10.154, 0.0], [0.0, 0.0, 10.172]], "fractional_positions": {"Sc": "0.9880 0.0056 0.0313; 0.2496 0.5176 0.2898", "Zr": "0.9951 0.0049 0.5256; 0.0090 0.2493 0.2721; 0.9947 0.5045 0.0301; 0.9947 0.5002 0.5215; 0.0086 0.7522 0.2698; 0.0082 0.7473 0.7799; 0.2570 0.0052 0.2762; 0.2549 0.9961 0.7697; 0.2327 0.2298 0.0114; 0.2384 0.2505 0.5244; 0.2579 0.5043 0.7789; 0.2430 0.7437 0.0284; 0.4931 0.0046 0.0244; 0.4934 0.0037 0.5269; 0.4928 0.5010 0.5200; 0.5047 0.7448 0.2731; 0.5063 0.7508 0.7693; 0.7597 0.0049 0.2789; 0.7426 0.2456 0.5298; 0.7555 0.5045 0.2766; 0.7615 0.5081 0.7757; 0.7463 0.7552 0.0241; 0.7465 0.7474 0.5247", "Hf": "0.0050 0.2470 0.7787; 0.2388 0.7439 0.5280; 0.5097 0.2436 0.2822; 0.5020 0.2482 0.7785; 0.5096 0.5107 0.0145; 0.7636 0.0064 0.7769; 0.7380 0.2461 0.0291", "O": "0.1403 0.1150 0.1483; 0.1057 0.1220 0.3962; 0.1453 0.1157 0.6461; 0.1048 0.1138 0.8982; 0.1097 0.3645 0.1278; 0.1535 0.3718 0.3876; 0.0824 0.3572 0.6284; 0.1601 0.3544 0.8706; 0.1437 0.6189 0.1506; 0.1045 0.6263 0.4015; 0.1470 0.6132 0.6494; 0.1088 0.6114 0.8996; 0.0919 0.8611 0.1252; 0.1651 0.8671 0.3828; 0.0904 0.8617 0.6304; 0.1691 0.8496 0.8726; 0.3893 0.1517 0.1422; 0.3567 0.1376 0.3974; 0.3961 0.1320 0.6493; 0.3535 0.1244 0.8925; 0.4054 0.3928 0.3642; 0.3388 0.3857 0.6339; 0.4015 0.3766 0.9066; 0.3951 0.6080 0.1494; 0.3565 0.6435 0.4018; 0.3959 0.6288 0.6492; 0.3624 0.6295 0.8996; 0.3412 0.8878 0.1292; 0.4187 0.8980 0.3708; 0.3428 0.8834 0.6263; 0.4143 0.8882 0.8775; 0.6406 0.1176 0.1531; 0.6087 0.1159 0.4035; 0.6449 0.1189 0.6559; 0.6018 0.1290 0.9047; 0.5761 0.3625 0.1318; 0.6571 0.3609 0.3819; 0.5830 0.3595 0.6310; 0.6559 0.3752 0.8867; 0.6485 0.6180 0.1415; 0.6037 0.6139 0.3925; 0.6468 0.6153 0.6428; 0.6115 0.6275 0.8921; 0.5867 0.8600 0.1261; 0.6644 0.8567 0.3748; 0.5913 0.8615 0.6266; 0.6615 0.8739 0.8820; 0.8887 0.1409 0.1481; 0.8567 0.1344 0.4002; 0.8963 0.1348 0.6481; 0.8506 0.1439 0.8954; 0.8388 0.3906 0.1269; 0.9074 0.3887 0.3760; 0.8353 0.3911 0.6286; 0.9145 0.3945 0.8773; 0.8957 0.6342 0.1486; 0.8540 0.6319 0.3973; 0.8984 0.6349 0.6473; 0.8594 0.6379 0.8989; 0.8407 0.8904 0.1324; 0.9140 0.8908 0.3789; 0.8384 0.8934 0.6264; 0.9136 0.8938 0.8762"}}, "run_times": ["tighter r²SCAN+rVV10 relaxations of the phases in our DFT code, 12 runs (95 atoms): 44 to 77 s each on 8 vCPUs (AMD EPYC 9755).", "one route's r²SCAN+rVV10 relaxations and elastic bands in our DFT code, with starts and steps from PET-MAD, 3 runs (95 atoms): 704 to 1,743 s each on 8 vCPUs (AMD EPYC 9755).", "a search for paths with PET-MAD, and its r²SCAN+rVV10 saddles in our DFT code, 2 runs (95 atoms): 869 to 1,496 s each on 16 vCPUs (AMD EPYC 9755, Intel Xeon 6975P-C).", "r²SCAN+rVV10 single points in our DFT code, with a search for lower electronic states and Bader charges (95 atoms): 1,536 s on 8 vCPUs (AMD EPYC 9755).", "the phases, bands and saddle relaxed again in r²SCAN, in our DFT code, with steps from PET-MAD (95 atoms): 1,295 s on 8 vCPUs (AMD EPYC 9755).", "tighter r²SCAN relaxations of the phases in our DFT code (95 atoms): 209 s on 8 vCPUs (AMD EPYC 9755).", "r²SCAN single points in our DFT code, with a search for lower electronic states (95 atoms): 885 s on 8 vCPUs (AMD EPYC 9755).", "the phases, bands and saddle relaxed again in PBEsol, in our DFT code, with steps from PET-MAD (95 atoms): 880 s on 8 vCPUs (AMD EPYC 9755).", "tighter PBEsol relaxations of the phases in our DFT code (95 atoms): 137 s on 8 vCPUs (AMD EPYC 9755).", "PBEsol single points in our DFT code, with a search for lower electronic states (95 atoms): 137 s on 8 vCPUs (AMD EPYC 9755).", "the phases, bands and saddle relaxed again in LDA, in our DFT code, with steps from PET-MAD (95 atoms): 1,207 s on 8 vCPUs (AMD EPYC 9755).", "tighter LDA relaxations of the phases in our DFT code (95 atoms): 139 s on 8 vCPUs (AMD EPYC 9755).", "LDA single points in our DFT code, with a search for lower electronic states (95 atoms): 138 s on 8 vCPUs (AMD EPYC 9755).", "HSE06 single points in our DFT code, with a search for lower electronic states (95 atoms): 62 s on one H100.", "r²SCAN+rVV10 single points in our DFT code, with a search for lower electronic states and Berry phases (95 atoms): 1,838 s on 8 vCPUs (AMD EPYC 9755).", "r²SCAN single points in our DFT code, with a search for lower electronic states and Berry phases (95 atoms): 1,933 s on 8 vCPUs (AMD EPYC 9755).", "PBEsol single points in our DFT code, with a search for lower electronic states and Berry phases (95 atoms): 490 s on 8 vCPUs (AMD EPYC 9755).", "LDA single points in our DFT code, with a search for lower electronic states and Berry phases (95 atoms): 539 s on 8 vCPUs (AMD EPYC 9755).", "r²SCAN+rVV10 single points in our DFT code, with a search for lower electronic states, 2 runs (95 atoms): 180 to 190 s each on 8 vCPUs (AMD EPYC 9755)."]}